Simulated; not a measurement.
{"property": "how strain changes a hop's barrier", "host": "bixbyite In2O3", "formula": "In2O3", "defect": "an interstitial H", "symbol": "H_i", "method": "Plane-wave PAW DFT, in a supercell of 160 sites with one k-point away from Γ, Gaussian smearing of 0.01 eV and no symmetry, at 0 K and without vibrations, dispersion or spin–orbit coupling. The starts are the lowest form and the highest saddle of the lowest path for long-range travel that a search with elastic bands had found in r²SCAN, without strain and with an older build. r²SCAN relaxed the atoms to 0.005 eV/Å without strain, and to 0.01 at each strain of the series. The saddle, to twice those forces, came from a minimum-mode search that tested its curvature and order once but not its ends, and was mostly followed by relaxations across that mode and our own Newton steps along it. HSE06 and PBEsol each moved the atoms again, without strain. Each method has its own lattice and elastic constants, and its cutoff's middle is 570 eV in r²SCAN, 510 eV in HSE06 and 510 eV in PBEsol. Each relaxed cell was searched for lower electronic states. A strained one starts from the unstrained structure and magnetic order, so another form may come lower under strain. Dipoles come from the stress less the perfect supercell's, averaged over the defect's own symmetry. Charged formation energies have Kumagai and Oba's correction, with r²SCAN's static permittivity and its slope in the strain. Their dipoles take the band edge's own slope, in place of the program's estimated offset. A barrier is a plain difference of energies.", "known_error": "This kind missed its check against measurements. The main methods missed five measured migration volumes, all small, by 93% of their mean size on average. Only one was in a host with a gap, germanium, where r²SCAN has the right sign but over twice the size. No saddle's anisotropy was checked. A migration volume can depend on the supercell's size, mostly in oxides and Ge. In r²SCAN a larger supercell changed 13 of 77 migration volumes by over 10% and 0.5 Å³, with a median of 19% among those. Ten of them were among the 32 in oxides, and two among the five in Ge.", "definitions": "Strain and stress are positive in tension. The conventional cell's a lies along x and its b in the plane of x and y, and tensors are listed as xx, yy, zz, yz, xz and xy. The elastic dipole is minus the formation energy's slope in the strain, with the atoms' chemical potentials fixed. The relaxation volume is that energy's slope in the pressure, where 1 Å³ is 6.24 meV/GPa. It's the crystal's change of volume at a fixed number of sites. An atom's listed neighbours are only its nearest, and may leave out bonds that are over about a tenth longer. A charged defect's values depend on where its electrons go, and have the Fermi level tied to the valence band's top unless they name the conduction band. Where a strain splits either edge, dipoles and slopes take its mean. The barrier is the saddle's energy over the lowest form's, which needn't lie beside it, and leaves out the defect's formation. The migration dipole is the saddle's less the mean over the lowest form's orientations, and a positive migration volume means that pressure raises the barrier. Under biaxial strain the crystal is a film on the named plane with a free face, and under uniaxial stress a bar along the named direction with free sides, both by linear elasticity. Slopes are for the printed orientation under each equivalent plane or direction. The series takes at each sign the one that lowers the energy most, as if the defect could turn, and does so for the form and the saddle separately, so it gives the easiest copy of this hop, which needn't be enough for long-range travel. The barrier's slopes hold only while a strain splits the lowest form's orientations by less than kT.", "notes": ["This charge needn't be the stable one at a given Fermi level."], "host_crystal": {"space_group": "Ia-3", "a_b_c_Å": {"r²SCAN": [10.157, 10.157, 10.157], "HSE06": [10.139, 10.139, 10.139], "PBEsol": [10.161, 10.161, 10.161]}, "volume_per_atom_Å3": {"r²SCAN": 13.1, "HSE06": 13.03, "PBEsol": 13.11}, "bulk_modulus_GPa": {"r²SCAN": 169, "HSE06": 171, "PBEsol": 159}, "elastic_constants_in_r²SCAN_GPa": {"C11": 254, "C12": 127, "C44": 65}, "band_gap_eV": {"r²SCAN": 1.67, "HSE06": 2.64, "PBEsol": 1.04}, "gap_under_pressure_meV_per_GPa": {"r²SCAN": 33.7, "HSE06": 37.1, "PBEsol": 33.1}}, "lowest_form": {"charge": 1, "net_spin_μB": 0, "structure_in_r²SCAN": {"point_group_within_0.1_Å": "1", "in_words": "One H lies between the sites, with 1 O at 0.98 Å. The host's other largest moves are O by 0.34 Å.", "nearest_atoms_Å": ["H 0.00 0.00 0.00", "O 0.61 0.39 -0.67"]}, "Bader_charges_and_volumes_in_r²SCAN": "H +0.59 e and 1.6 Å³; the perfect host's In +1.96 e and 12.3 Å³; the perfect host's O -1.30 e and 13.6 Å³", "elastic_dipole_eV": {"r²SCAN": [3.3, 5.3, 3.4, 0.0, -0.4, 0.2], "HSE06": [3.1, 5.3, 3.2, -0.1, -0.3, 0.2], "PBEsol": [3.0, 5.3, 3.1, -0.2, -0.3, 0.3]}, "relaxation_volume_Å3": {"r²SCAN": 3.8, "HSE06": 3.6, "PBEsol": 3.8}, "relaxation_volume_with_the_Fermi_level_at_the_conduction_band_Å3": {"r²SCAN": 9.2, "HSE06": 9.6, "PBEsol": 9.1}}, "saddle": {"charge": 1, "net_spin_μB": 0, "structure_in_r²SCAN": {"point_group_within_0.1_Å": "1", "in_words": "One H lies between the sites, with 2 O at 1.25 Å. The host's other largest moves are O by 0.70 Å.", "nearest_atoms_Å": ["H 0.00 0.00 0.00", "O -0.95 0.77 -0.23", "O 0.86 -0.88 -0.23"]}, "Bader_charges_and_volumes_in_r²SCAN": "H +0.59 e and 1.3 Å³", "elastic_dipole_eV": {"r²SCAN": [5.2, 3.5, 7.8, 2.2, 1.2, -0.1], "HSE06": [5.3, 3.6, 8.1, 2.4, 1.1, -0.3], "PBEsol": [5.0, 3.6, 7.5, 2.1, 1.2, -0.1]}, "relaxation_volume_Å3": {"r²SCAN": 5.2, "HSE06": 5.3, "PBEsol": 5.4}, "relaxation_volume_with_the_Fermi_level_at_the_conduction_band_Å3": {"r²SCAN": 10.6, "HSE06": 11.2, "PBEsol": 10.7}}, "hop": {"largest_moves_between_its_ends": "H by (-0.8, 0.6, 0.3) Å", "barrier_eV": {"r²SCAN": 0.81, "HSE06": 0.82, "PBEsol": 0.67}, "migration_dipole_eV": {"r²SCAN": [1.2, -0.5, 3.9, 2.2, 1.2, -0.1], "HSE06": [1.4, -0.3, 4.2, 2.4, 1.1, -0.3], "PBEsol": [1.3, -0.2, 3.8, 2.1, 1.2, -0.1]}, "migration_volume_Å3": {"r²SCAN": 1.5, "HSE06": 1.7, "PBEsol": 1.6}, "slopes_of_the_barrier": {"meV_per_%_of_biaxial_strain": {"(0 0 1)": {"r²SCAN": 31, "HSE06": 29, "PBEsol": 27}, "(0 1 0)": {"r²SCAN": -55, "HSE06": -59, "PBEsol": -52}, "(1 0 0)": {"r²SCAN": -22, "HSE06": -25, "PBEsol": -23}}, "meV_per_%_of_strain_under_uniaxial_stress": {"[1 1 0]": {"r²SCAN": 12, "HSE06": 13, "PBEsol": 10}, "[1 -1 0]": {"r²SCAN": 9, "HSE06": 6, "PBEsol": 8}, "[1 0 -1]": {"r²SCAN": -2, "HSE06": -5, "PBEsol": -2}, "[1 0 1]": {"r²SCAN": -35, "HSE06": -35, "PBEsol": -33}, "[0 1 -1]": {"r²SCAN": 22, "HSE06": 24, "PBEsol": 20}, "[0 1 1]": {"r²SCAN": -37, "HSE06": -40, "PBEsol": -35}}}, "classical_rates_with_an_assumed_prefactor_of_1e13_per_s": {"at_400_°C": {"log10_of_hops_per_s": {"r²SCAN": 6.9, "HSE06": 6.9, "PBEsol": 8.0}, "factor_at_1_GPa_of_pressure": {"r²SCAN": 0.85, "HSE06": 0.84, "PBEsol": 0.84}, "range_of_the_methods_in_decades": 1.1}}}, "agreement_of_the_methods": "Each of the defect's volumes and slopes has 3 methods. Of the 13 that aren't close to zero, they agree on every sign, and their range is a median 12% of the largest size.", "series_in_r²SCAN": {"hydrostatic_pressure": {"volume_change_%": [-1.5, 0.0, 1.5], "pressure_GPa": [2.63, 0.0, -2.44], "lowest_form": {"mean_distance_from_H_to_its_1_nearest_O_Å": [0.986, 0.985, 0.984]}, "saddle": {"mean_distance_from_H_to_its_2_nearest_O_Å": [1.249, 1.249, 1.248]}, "barrier_eV": [0.83, 0.809, 0.784]}, "biaxial_strain_on_(0 0 1)_unless_another_is_named": {"strain_%": [-2.0, -1.0, 0.0, 1.0, 2.0], "stress_GPa": [-5.35, -2.6, 0.0, 2.47, 4.81], "volume_change_per_unit_strain": 1.0, "lowest_form": {"plane": ["(0 1 0)", "(0 1 0)", null, "(1 0 0)", "(1 0 0)"], "mean_distance_from_H_to_its_1_nearest_O_Å": [0.994, 0.989, 0.985, 0.985, 0.986]}, "saddle": {"plane": ["(0 0 1)", "(0 0 1)", null, "(0 1 0)", "(0 1 0)"], "mean_distance_from_H_to_its_2_nearest_O_Å": [1.245, 1.247, 1.249, 1.246, 1.244]}, "barrier_eV": [0.795, 0.803, 0.809, 0.766, 0.722]}, "uniaxial_stress_along_[1 1 0]_unless_another_is_named": {"strain_%": [-1.0, 0.0, 1.0], "stress_GPa": [-1.76, 0.0, 1.7], "volume_change_per_unit_strain": 0.34, "lowest_form": {"direction": ["[1 0 1]", null, "[1 1 0]"], "mean_distance_from_H_to_its_1_nearest_O_Å": [0.985, 0.985, 0.986]}, "saddle": {"direction": ["[0 1 -1]", null, "[0 1 1]"], "mean_distance_from_H_to_its_2_nearest_O_Å": [1.247, 1.249, 1.247]}, "barrier_eV": [0.8, 0.809, 0.778]}}, "run_times": ["r²SCAN relaxation and search for lower states of the perfect supercell, in the DFT code (160 atoms): 91 s on 16 vCPUs (AMD EPYC).", "r²SCAN relaxation and search for lower states, in the DFT code (161 atoms): 88 s on 16 vCPUs (AMD EPYC).", "r²SCAN relaxations and searches for lower states under strain of the perfect supercell, in the DFT code, 8 runs (160 atoms): 135 to 301 s each on 16 vCPUs (AMD EPYC).", "r²SCAN relaxations and searches for lower states under strain, in the DFT code (161 atoms): 824 s on 16 vCPUs (AMD EPYC).", "r²SCAN saddle search and search for lower states, in the DFT code (161 atoms): 345 s on 16 vCPUs (AMD EPYC).", "r²SCAN saddle searches and searches for lower states under strain, in the DFT code (161 atoms): 576 s on 16 vCPUs (AMD EPYC).", "HSE06 relaxation and search for lower states of the perfect supercell, in the DFT code (160 atoms): 33 s on one H200.", "HSE06 relaxation and search for lower states, in the DFT code (161 atoms): 36 s on one H100.", "HSE06 saddle search and search for lower states, in the DFT code (161 atoms): 39 s on one H200.", "PBEsol relaxation and search for lower states of the perfect supercell, in the DFT code (160 atoms): 94 s on 8 vCPUs (AMD EPYC).", "PBEsol relaxation and search for lower states, in the DFT code (161 atoms): 88 s on 8 vCPUs (AMD EPYC).", "PBEsol saddle search and search for lower states, in the DFT code (161 atoms): 106 s on 8 vCPUs (AMD EPYC)."]}